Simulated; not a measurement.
{"formula": "SrCa7Mn7TiO21", "space_group": "P1", "property": "Bader charges", "method": {"name": "r²SCAN+U (U = 1.7 eV on Mn and 1.4 eV on Ti), with Bader's analysis of the density", "program": "our DFT code", "known_error": "In our tests on over 100 crystals, our DFT code's and VASP's mean charges of an element differed by 0.01 e in the median, and by about 0.3 e at most, in perchlorates, where our DFT code's match a calculation with all the electrons."}, "notes": ["Sites are numbered by element in the order of the structure's list, and are given only where an element's atoms differ by 0.05 e or more.", "A Bader charge is not an oxidation state: in a salt it's usually smaller, and in an alloy it also counts how the atoms share the space.", "Our own script averages the atoms' charges, and gives any maximum of the density on a bond between two like atoms of a non-metal or metalloid to those atoms.", "Electrons between the atoms, as in an electride, count as an atom's unless the density has a maximum there.", "The remaining notes are on the crystal's structure and ground state.", "r²SCAN+U can choose the wrong magnetic order, or give one to a crystal that really has none."], "caution": "The crystal's structure or ground state is in some doubt; see the notes after the results.", "structure": {"cell": {"a": 7.605, "b": 7.645, "c": 7.656, "alpha": 90.49, "beta": 90.05, "gamma": 90.22}, "sites": [["Sr", "1a", -0.0032, -0.0049, 0.0039], ["Ca", "1a", 0.001, 0.5183, 0.0517], ["Ca", "1a", 0.5085, 0.5534, 0.5128], ["Ca", "1a", 0.5172, 0.5263, 0.0478], ["Ca", "1a", 0.5157, 0.0075, 0.4844], ["Ca", "1a", 0.5069, 0, 0.9949], ["Ca", "1a", 0.9731, 0.5156, 0.5012], ["Ca", "1a", 0.9965, 0.9735, 0.5066], ["Mn", "1a", 0.2517, 0.7377, 0.7557], ["Mn", "1a", 0.2584, 0.2687, 0.2554], ["Mn", "1a", 0.258, 0.7729, 0.2652], ["Mn", "1a", 0.752, 0.7541, 0.2628], ["Mn", "1a", 0.7537, 0.2384, 0.7508], ["Mn", "1a", 0.7549, 0.2597, 0.2609], ["Mn", "1a", 0.7515, 0.7475, 0.7631], ["Ti", "1a", 0.2516, 0.2815, 0.7663], ["O", "1a", 0.0083, 0.3036, 0.2731], ["O", "1a", 0.0021, 0.7571, 0.7277], ["O", "1a", 0.0531, 0.1606, 0.7286], ["O", "1a", 0.2103, 0.0236, 0.2603], ["O", "1a", 0.2259, 0.7565, 0.0079], ["O", "1a", 0.2406, 0.4845, 0.652], ["O", "1a", 0.2526, 0.3288, 0.9953], ["O", "1a", 0.2878, 0.8094, 0.5162], ["O", "1a", 0.3021, 0.5219, 0.2822], ["O", "1a", 0.4554, 0.1699, 0.7284], ["O", "1a", 0.5006, 0.7246, 0.7964], ["O", "1a", 0.508, 0.209, 0.2479], ["O", "1a", 0.5088, 0.8108, 0.2283], ["O", "1a", 0.713, 0.508, 0.2937], ["O", "1a", 0.7264, 0.7909, 0.5103], ["O", "1a", 0.7404, 0.9899, 0.8039], ["O", "1a", 0.7646, 0.2749, 0.0049], ["O", "1a", 0.7536, 0.4887, 0.7137], ["O", "1a", 0.764, 0.1904, 0.499], ["O", "1a", 0.7811, 0.725, 0.0147], ["O", "1a", 1.004, 0.7388, 0.2902]], "relaxed_in": "r²SCAN+U (U = 1.7 eV on Mn and 1.4 eV on Ti)", "starting_structure": "a calculated one from the Materials Project"}, "values": {"mean_charges_e": {"Sr": 1.58, "Ca": 1.6, "Mn": 1.78, "Ti": 2.19, "O": -1.31}, "charges_of_unlike_sites_e": {"Mn1": 1.72, "Mn2": 1.74, "Mn3": 1.93, "Mn4": 1.63, "Mn5": 1.8, "Mn6": 1.7, "Mn7": 1.95, "O1": -1.31, "O2": -1.29, "O3": -1.34, "O4": -1.28, "O5": -1.32, "O6": -1.33, "O7": -1.33, "O8": -1.27, "O9": -1.28, "O10": -1.35, "O11": -1.29, "O12": -1.31, "O13": -1.3, "O14": -1.34, "O15": -1.3, "O16": -1.24, "O17": -1.34, "O18": -1.31, "O19": -1.3, "O20": -1.29, "O21": -1.31}, "mean_basin_volumes_Å3": {"Sr": 16.1, "Ca": 11.7, "Mn": 8.7, "Ti": 8.1, "O": 13.2}}, "ground_state": {"method": "r²SCAN+U", "program": "our DFT code", "energy_above_hull_meV_per_atom": 97, "magnetic_order": "ferrimagnetic", "kind_of_order_is_decided_in_this_method": false}, "notes_on_the_results": {"notes": ["The remaining notes are on the crystal's structure and ground state.", "The magnetic order is undecided, since the lowest states are too close to rank with confidence.", "Against the structure on which the magnetic orders were first compared, the lowest one's relaxation shifts atoms by up to 0.15 Å.", "The crystal comes out as a metal with its U, which suits insulators: a U favours moments, and an order of charges or orbitals that would open a gap can be missed."]}, "run_times": {"this_property": ["Our DFT code, r²SCAN+U single point with Bader charges (37 atoms, 200 k-points, spin-polarised): 5.7 min on 16 vCPUs (AMD EPYC)."]}}